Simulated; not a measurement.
{"formula": "MnCo3Si4", "space_group": "R3", "property": "magnetic ground state among collinear orders", "method": {"name": "r²SCAN", "program": "dft", "known_error": "On metals of V to Ni other than oxides and halides in our tests, it told rightly whether a magnet has a net moment or is an antiferromagnet in 82 of 96, made strong magnets' net moments 14% too large on average, and gave moments to 13 of 22 that have no magnetic order. Its competing phases and elements may have used one too. Put on one zero, their energies agreed within 0.13 meV per atom in nine of ten, but about one magnetic run in fifty ended in another state."}, "notes": ["The moments are spins alone, and a site's is that within a sphere whose radius is about 0.4 of its atom's shortest bond.", "The polarisation is averaged over about 0.1 eV.", "r²SCAN puts the magnetic metals Cr, Fe and Co too low in energy beside many of their compounds, so one that has been made can seem unstable, most of all where that element is among its competing phases.", "In our tests r²SCAN made most magnetic metals' net moments too large, a few by over half. A weak moment can be several times too large, and even a large one may not be real."], "caution": "Some of these results are doubtful; see the notes after them.", "structure": {"cell": {"a": 6.261, "c": 7.632}, "sites": [["Mn", "3a", 0, 0, 0], ["Co", "9b", 0.0193, 0.7644, 0.4811], ["Si", "3a", 0, 0, 0.7048], ["Si", "9b", 0.1087, 0.3958, 0.9099]], "relaxed_in": "r²SCAN", "starting_structure": "a calculated one from the Open Quantum Materials Database"}, "values": {"magnetic_order": "ferromagnetic", "kind_of_order_is_decided_in_this_method": true, "net_moment_μB_per_formula_unit": 2.01, "magnetisation_T": 0.27, "site_moments_μB": {"Mn": 0.49, "Co": 0.6}, "spin_polarisation_at_fermi_level_percent": 40, "whole_band_gap_of_the_insulating_spin_eV": 0.38, "list_of_orders": [{"order": "parallel spins", "energy_meV_per_magnetic_atom": 0}, {"order": "spins opposed in none of the Co–Co pairs at 2.67 Å, none at 2.72 Å, all at 3.99 Å and 2/3 at 4.42 Å (0.1 μB on Mn and 0.8 μB on only 2/3 of the Co)", "energy_meV_per_magnetic_atom": 27}, {"order": "spins opposed in all of the Co–Co pairs at 4.42 Å (no moment on Mn and 0.8 μB on only 1/3 of the Co)", "energy_meV_per_magnetic_atom": 32}, {"order": "spins opposed in all of the Co–Co pairs at 2.67 Å, none at 2.72 Å, all at 3.99 Å and 1/3 at 4.42 Å (1.0 μB on Mn and 0.5 μB on only 2/3 of the Co)", "energy_meV_per_magnetic_atom": 36}]}, "ground_state": {"method": "r²SCAN", "program": "dft", "energy_above_hull_meV_per_atom": 32}, "notes_on_the_results": {"notes": ["By their coarse meshes of k-points, the list's energies can be several meV off.", "This is the lowest state found from 16 collinear starts. The list's distances and energies, per Mn or Co atom, are from rougher runs with fewer k-points, on the structure relaxed from parallel spins. With the two compared states relaxed and with the full k-points, the best other state lies 27 meV per Mn or Co atom higher. The list leaves out further states, from +41 up.", "It is a half-metal, with its gap in the minority spin. The polarisation's average reaches an edge of that gap, so the polarisation isn't a half-metal's 100% in the other spin, and the crystal may only be near one."]}}